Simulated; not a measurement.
{"formula": "SmPd2Al3", "space_group": "P6/mmm", "property": "Bader charges", "method": {"name": "r²SCAN, with Bader's analysis of the density", "program": "our DFT code", "known_error": "In our tests on ten compounds of lanthanides with 4f in the core, our DFT code's charge on the lanthanide was 0.03 to 0.08 e higher than VASP's, and no other element's differed by more."}, "notes": ["A Bader charge is not an oxidation state: in a salt it's usually smaller, and in an alloy it also counts how the atoms share the space.", "Our own script averages the atoms' charges, and gives any maximum of the density on a bond between two like atoms of a non-metal or metalloid to those atoms.", "Electrons between the atoms, as in an electride, count as an atom's unless the density has a maximum there.", "The remaining notes are on the crystal's structure and ground state.", "Sm is calculated as trivalent, with its 4f electrons held in the core, so their moment and levels are left out. Its PAW file is pslibrary's, regenerated with an added f projector that was set by agreement with VASP."], "values": {"mean_charges_e": {"Sm": 1.56, "Pd": -2.24, "Al": 0.97}, "mean_basin_volumes_Å3": {"Sm": 18.8, "Pd": 25.4, "Al": 12.4}}, "structure": {"cell": {"a": 5.409, "c": 4.213}, "sites": [["Sm", "1a", 0, 0, 0], ["Pd", "2c", "1/3", "2/3", 0], ["Al", "3g", 0.5, 0, 0.5]], "relaxed_in": "r²SCAN", "starting_structure": "a measured one from the Crystallography Open Database"}, "ground_state": {"method": "r²SCAN", "program": "our DFT code", "energy_above_hull_meV_per_atom": 0, "magnetic_order_without_4f_moments": "none"}, "run_times": {"this_property": ["Our DFT code, r²SCAN single point with Bader charges (6 atoms, 972 k-points): 22 s on 4 vCPUs (AMD EPYC)."]}}